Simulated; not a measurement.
{"formula": "SiSe2", "space_group": "I-42d", "property": "electric field gradients and quadrupole couplings", "method": {"name": "r²SCAN+rVV10", "program": "dft", "known_error": "In our tests on 74 crystals, 83 quadrupole couplings of various elements lay typically 10% from the measured ones, and within 25% four times in five, though small ones can be far off."}, "notes": ["The gradients are for atoms at rest. Vzz is the tensor's principal value of largest size.", "The remaining notes are on the crystal's structure and ground state.", "The gap in r²SCAN+rVV10 is typically 20 to 30% too narrow, by our tests."], "structure": {"cell": {"a": 5.784, "c": 9.17}, "sites": [["Si", "4a", 0, 0, 0], ["Se", "8d", 0.2334, 0.25, 0.125]], "relaxed_in": "r²SCAN+rVV10", "starting_structure": "a calculated one from the Alexandria database"}, "values": {"sites": {"Si": {"Vzz_1e21_V_per_m2": 0.74, "asymmetry": 0.0}, "Se": {"Vzz_1e21_V_per_m2": -33.4, "asymmetry": 0.63, "Vzz_axis": "at 89° to its shortest bond (to Si)"}}}, "ground_state": {"method": "r²SCAN+rVV10", "program": "dft", "energy_above_hull_meV_per_atom": 0, "magnetic_order": "none"}, "notes_on_the_results": {"notes": ["By Löwdin's projections, Se's p orbital along the axis of Vzz holds 1.77 electrons, and the two across it 1.32 each on average. These counts move charge from anions to cations, so they compare only between sites with like neighbours, and to about 0.03 electron. In our tests such counts followed large changes of a gradient, but not always those of about 10%."]}, "run_times": {"this_property": ["r²SCAN+rVV10 single point with electric field gradients (6 atoms, 245 k-points): 12 s on 4 vCPUs (AMD EPYC).", "r²SCAN+rVV10 single point (6 atoms, 245 k-points): 14 s on 4 vCPUs (AMD EPYC).", "Together these used 1.7 vCPU-minutes."]}}